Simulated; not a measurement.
{"reaction": "[BH2(NEtMe)]2 → 2 BH2(NEtMe)", "what": "Splitting the dimer of (ethylmethylamino)borane, in the gas", "ligands": {"NEtMe": "ethylmethylamido"}, "about": "Each species is calculated as one uncharged molecule in vacuum, in its lowest form found, whatever its form in a real solid, liquid or vapour. Molecules are chosen to fill series, and some have never been made.", "series": ["Splitting the dimer of MH2(NEtMe), in the gas", "Splitting the dimer of B(NEtMe)Z2, in the gas", "Splitting the dimer of BH2Z, in the gas"], "method": {"program": "The DFT code, in Gaussian basis sets, with all electrons and scalar relativity (X2C).", "structures": "Shapes, conformers and spins were searched with the learned potential OrbMol-v2. The lowest few of each spin were then relaxed in PBE0-D3(BJ), which also gave the harmonic vibrations. That used x2c-TZVPPall on C and H, and the energies' basis on other atoms.", "energies": "Single points on those structures, each with a search for lower electronic states, in x2c-TZVPPall (quadruple zeta from K on) with added diffuse functions, and with no counterpoise correction. Open shells are unrestricted, and so is a singlet where that lowers it. Each species has the spin that is lowest in ωB97M-V, which is the main method. ωB97M(2) is a double hybrid.", "CCSD(T)": "On restricted Hartree–Fock orbitals, in x2c-TZVPPall, plus MP2's change on going to x2c-QZVPPall with added diffuse functions. Hf to Hg instead have cc-pwCVTZ-PP and cc-pwCVQZ-PP, with core potentials. The valence is correlated, with any shells just under it, and the rest is frozen. It isn't extrapolated to a complete basis.", "thermal_terms": "An ideal gas at 1 bar, of rigid rotors with PBE0-D3(BJ)'s unscaled harmonic vibrations. The entropy of modes under about 100 cm⁻¹ is damped by Grimme's formula. Only one conformer counts, so entropies and free energies of floppy molecules are rough. All the methods share these terms, and the spin–orbit shift.", "charges_and_bond_orders": "Intrinsic charges and spin populations come from the DFT code's own form of intrinsic atomic orbitals, and bond orders are Wiberg–Mayer indices in similar orbitals.", "spin_orbit_coupling": "Only degenerate radicals' first-order lowering is counted, from their PBE0 orbitals, or for a free atom from the DFT code's built-in PBE atom."}, "check_against_measurements": "This reaction counts as unchecked, as the check had too few cases like it. On 20 measured enthalpies of splitting dimers (halides of Li, Na, K, Al, Ga, In, Sn and Fe, and Al2Me6), ωB97M-V is off by a mean of 5 kJ/mol (3.1%), and passes the marks that were set beforehand.", "check_of_the_search": "Of 139 random reactions that were searched again, with 2.5 times the effort and other random starts, 0 of 263 species and 2 of 32 saddles came out over 4 kJ/mol lower. The largest fall in a barrier was 41 kJ/mol (13%). The reaction enthalpies moved by a mean of 0.1 kJ/mol (0.04%). That leaves out 1 whose repeat hadn't ended.", "products_less_reactants": {"enthalpy_at_298_K_kJ_per_mol": {"ωB97M-V": 83.3, "PBE0-D3(BJ)": 88.6, "r²SCAN-D4": 78.4, "ωB97M(2)": 84.3, "CCSD(T)": 84.8}, "agreement": "The 5 values agree on its sign. They span 10 kJ/mol, or 12% of ωB97M-V's.", "its_parts_kJ_per_mol": {"ωB97M-V electronic energy": 94.2, "spin–orbit shift": 0.0, "PBE0-D3(BJ) zero-point energy": -15.8, "heating to 298 K": 4.9}, "PBE0-D3(BJ)_entropy_at_298_K_J_per_mol_K": 225, "ωB97M-V_Gibbs_energy_at_1_bar_kJ_per_mol": {"298 K": 16, "500 K": -29, "700 K": -74}, "D3(BJ)_dispersion's_part_of_PBE0's_value_kJ_per_mol": 24.7}, "ceilings_on_the_rate": {"method": "A rough ceiling, as no path was searched: the equilibrium constant, times the rate at which the two products would rejoin if every collision of hard spheres 5 Å across did so, and at most kT/h. A barrier to rejoining, a change of spin or the need to line up makes the real rate lower, perhaps by powers of ten. It's the forward rate alone, in the high-pressure limit, so a small molecule at a reactor's pressure can be far slower, and a surface far faster. The rates aren't checked against measurements, and an error of 10 kJ/mol changes one 8-fold at 300 °C. The methods share their entropies, whose error can be tenfold too, and isn't in the spread.", "200 °C": {"log10_of_the_rate_per_s": {"ωB97M-V": 12.1, "PBE0-D3(BJ)": 11.5, "r²SCAN-D4": 12.6, "ωB97M(2)": 12.0, "CCSD(T)": 11.9}, "spread_across_methods_in_powers_of_ten": 1.1, "in_ωB97M-V": {"set_by": "the products' parting", "ΔH_kJ_per_mol": 83, "log10_of_the_prefactor_of_exp(−ΔH/RT)_per_s": 21.2}}, "300 °C": "In every method it's at the cap that kT/h sets, 10^13.1 per s, so the energies don't limit it.", "400 °C": "In every method it's at the cap that kT/h sets, 10^13.1 per s, so the energies don't limit it."}, "species": [{"species": "[BH2(NEtMe)]2", "name": "(ethylmethylamino)borane dimer", "formula": "C6H20B2N2", "spin": "singlet", "starts_relaxed": {"by the learned potential": 64, "by DFT, until clearly higher": 3}, "in_PBE0-D3(BJ)": {"bonds_to_the_centre": [{"ligand": "H", "count": 4, "distances_Å": {"B–H": 1.207}, "bond_order": 0.97, "relaxed_force_constant_N_per_m": 340, "ligand's_intrinsic_charge_e": -0.01}, {"ligand": "NEtMe", "count": 2, "binds": "bridging", "distances_Å": {"B–N": [1.596, 1.598]}, "sum_of_those_bonds'_orders": 1.54, "ligand's_intrinsic_charge_e": 0.13}], "angles_degrees": {"H–B–H": [114], "H–B–N": [111, 113], "N–B–N": [94]}, "distance_between_the_centres_Å": 2.172, "bond_order_between_the_centres": 0.04, "centre's_charge_e": {"intrinsic": -0.11, "Bader": 1.97}, "dipole_moment_D": 0.27, "highest_filled_level_eV": -7.43, "orbital_gap_eV": 7.27, "zero_point_energy_kJ_per_mol": 716.5, "entropy_at_298_K_J_per_mol_K": 438, "strongest_harmonic_infrared_bands_[cm⁻¹,km/mol]": [[1042, 114], [1164, 215], [1251, 86], [2476, 253], [2539, 288]], "atoms_Å": "B 0.000 0.000 0.000; H 0.597 -0.586 -0.871; H 0.542 1.005 0.387; C -3.362 1.992 -0.474; C -1.873 1.724 -0.424; N -1.521 0.295 -0.391; C -1.956 -0.384 -1.612; H -3.544 3.064 -0.383; H -3.816 1.663 -1.410; H -3.870 1.491 0.352; H -1.368 2.179 -1.283; H -1.446 2.170 0.472; H -1.533 0.114 -2.489; H -3.043 -0.395 -1.688; H -1.605 -1.413 -1.601; B -1.891 -0.468 0.962; H -2.646 -1.394 0.786; H -2.246 0.311 1.811; C 1.656 -0.701 2.655; C 0.156 -0.537 2.533; N -0.389 -0.944 1.227; C -0.174 -2.373 0.989; H 1.994 -0.275 3.601; H 1.965 -1.746 2.639; H 2.166 -0.176 1.846; H -0.362 -1.108 3.312; H -0.115 0.509 2.670; H -0.606 -2.957 1.806; H 0.888 -2.600 0.901; H -0.664 -2.664 0.064"}}, {"species": "BH2(NEtMe)", "name": "(ethylmethylamino)borane", "formula": "C3H10BN", "spin": "singlet", "starts_relaxed": {"by the learned potential": 32, "by DFT, until clearly higher": 2}, "in_PBE0-D3(BJ)": {"bonds_to_the_centre": [{"ligand": "H", "count": 2, "distances_Å": {"B–H": 1.197}, "bond_order": 0.98, "relaxed_force_constant_N_per_m": 368, "ligand's_intrinsic_charge_e": 0.0}, {"ligand": "NEtMe", "count": 1, "distances_Å": {"B–N": 1.384}, "bond_order": 1.46, "relaxed_force_constant_N_per_m": 691, "ligand's_intrinsic_charge_e": 0.04}], "angles_degrees": {"H–B–H": [122], "H–B–N": [119]}, "centre's_charge_e": {"intrinsic": -0.04, "Bader": 1.97}, "dipole_moment_D": 2.03, "highest_filled_level_eV": -7.39, "orbital_gap_eV": 7.19, "zero_point_energy_kJ_per_mol": 350.4, "entropy_at_298_K_J_per_mol_K": 331, "strongest_harmonic_infrared_bands_[cm⁻¹,km/mol]": [[1545, 77], [2564, 121], [2645, 147], [3025, 90], [3134, 59]], "atoms_Å": "B 0.000 0.000 0.000; H -0.556 -0.064 -1.058; H 1.006 0.632 0.151; C 0.693 -1.977 2.814; C 0.077 -0.651 2.403; N -0.535 -0.673 1.085; C -1.752 -1.452 1.004; H 1.459 -2.281 2.098; H 1.160 -1.886 3.796; H -0.050 -2.774 2.877; H -0.680 -0.353 3.138; H 0.843 0.123 2.395; H -1.570 -2.510 1.213; H -2.489 -1.091 1.729; H -2.172 -1.367 0.005"}}], "notes_on_the_results": {"remarks": ["The dimer is bridged by 2 NEtMe."]}, "run_times": ["search over shapes, conformers and spins, with the learned potential OrbMol-v2, 2 runs (15 to 30 atoms): 38 to 219 s each on 4 vCPUs (AMD EPYC).", "PBE0-D3(BJ) relaxations and vibrations, in the DFT code (30 atoms): 141 s on 16 vCPUs (AMD EPYC).", "single points in four functionals, with PBE0's charges and bond orders, in the DFT code (30 atoms): 91 s on 16 vCPUs (AMD EPYC).", "PBE0-D3(BJ) relaxations and vibrations, in the DFT code (15 atoms): 79 s on 4 vCPUs (AMD EPYC).", "single points in four functionals, with PBE0's charges and bond orders, in the DFT code (15 atoms): 81 s on 4 vCPUs (AMD EPYC).", "CCSD(T) in a triple-zeta basis, and MP2 in a quadruple-zeta one, in the DFT code (30 atoms): 33 s on one H200.", "CCSD(T) in a triple-zeta basis, and MP2 in a quadruple-zeta one, in the DFT code (15 atoms): 53 s on 16 vCPUs (AMD EPYC)."]}